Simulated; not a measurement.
{"title": "The resistivity that dilute Pt adds to Ni2Si", "method": "Plane-wave PAW DFT in our DFT code, at 570 eV with a Fermi–Dirac smearing of 0.1 eV. In a small cell of 72 sites, r²SCAN relaxed each defect from one or more shaken starts with no symmetry, and the lowest end was searched for lower electronic and magnetic states in each functional but LAK, which is run without spin, and only where r²SCAN finds no moment. A moment that gains under 0.01 eV is dropped. That form, and up to two within 0.2 eV of it, were then relaxed with their symmetry held in a large cell of 192 sites at the crystal's own lattice, which chose between them. The resistivity is that of a lone defect in the infinite metal, to all orders in the large cell's self-consistent potential (on 3×3×3 k-points), and is averaged over its equivalent sites and orientations. One at.% is one defect for each 100 of the crystal's atoms. PBEsol, RPBE and LAK take the same structure, scaled to their own volume of the crystal. It's the cold, dilute limit, with no phonons, clusters or Kondo effect, and with no spin–orbit coupling unless that is named.", "our tests": "In our r²SCAN tests on about ten symmetric defects in six good metals, a denser mesh or a smearing of 0.04 eV changed the resistivity by at most 2%, and a cell of half the size by at most 4% (or 5% for one very weak scatterer). On 28 impurities' places, about twice as many fresh starts of the same kinds found nothing lower by more than about 0.01 eV, but other kinds of start often did. The functionals' spread is no bound on the error. Where H, B, C, N, O, F, P, S, Cl or Ar stands for a host atom, it was also searched from farther off that site. That found a lower form or pair at about one site in five, as their records say. Other guests had that search only in a few roomy hosts. About 600 of the searched sites also had a wider search in VASP, which led to a still lower form or pair at about 4% of them, so some of the rest probably have one too.", "lab check": "This method passed its lab check on elemental metals. The main method differed from the measured residual resistivities of 67 solutes and vacancies, in 12 elemental metals, by 30% on average, where our limit for passing is 35%. The 6 vacancies were off by a factor of 1.6 on average (5 too high), and the 12 solutes in cobalt by a factor of 1.6 on average (11 too low). The worst was a magnetic solute, too low by a factor of 4.9 in r²SCAN, but within a quarter in three other functionals. The main method differed from 6 less certain values, among them Ru's only two, by a factor of 2.3 on average. We found no measurement for Rh, Ir or a compound.", "host": {"formula": "Ni2Si", "structure": "δ phase", "space group": "Pnma (62)", "a, b and c in r²SCAN, Å": [4.929, 3.699, 7.012]}, "defects": [{"defect": "Pt on the Si site", "the added resistivity in the dilute limit, in µΩ·cm per at.%, as a mean over directions": {"r²SCAN": 23.3, "PBEsol": 23.1, "RPBE": 23.2, "LAK": 24.0}, "the methods' range, as % of their mean": 4, "that resistivity along each axis, in r²SCAN": {"a": 22.5, "b": 22.4, "c": 25.0}, "that resistivity from the small cell, in r²SCAN": {"relaxed": 22.5, "with the host's atoms left on their sites": 25.9, "relaxed, with spin–orbit coupling": 23.3}, "the relaxed defect, in r²SCAN": {"nearest atoms' distances from it, Å (and those of their sites in the perfect crystal)": ["1 Ni at 2.44 (2.28)", "2 Ni at 2.47 (2.25)", "2 Ni at 2.47 (2.33)", "1 Ni at 2.50 (2.36)", "1 Ni at 2.52 (2.44)", "1 Ni at 2.59 (2.55)", "2 Ni at 2.66 (2.61)", "1 Si at 2.77 (3.00)"], "largest move of a host atom, Å": 0.25, "distance from the site's middle, Å": 0.13, "swelling of the crystal at a fixed number of sites, Å³, from the stress": 6.8, "Bader charge, e": -0.69, "host atoms' median Bader charges, e": {"Si": 0.56}}, "search": {"starts": 1}, "doubts": ["Some of these results are doubtful; see the notes after them."], "notes_on_the_results": {"doubts": ["In r²SCAN it lies 0.2 eV above two separate defects, Pt on the Ni site 4c (number 1) and Ni on the Si site, so it's probably only metastable against parting into those."]}}, {"defect": "Pt on the Ni site 4c (number 1)", "the added resistivity in the dilute limit, in µΩ·cm per at.%, as a mean over directions": {"r²SCAN": 4.51, "PBEsol": 4.42, "RPBE": 4.28, "LAK": 4.73}, "the methods' range, as % of their mean": 10, "that resistivity along each axis, in r²SCAN": {"a": 4.07, "b": 3.85, "c": 5.6}, "that resistivity from the small cell, in r²SCAN": {"relaxed": 4.4, "with the host's atoms left on their sites": 1.84, "relaxed, with spin–orbit coupling": 4.72}, "the relaxed defect, in r²SCAN": {"nearest atoms' distances from it, Å (and those of their sites in the perfect crystal)": ["2 Si at 2.41 (2.30)", "1 Si at 2.45 (2.33)", "2 Ni at 2.60 (2.52)", "1 Ni at 2.62 (2.55)", "1 Ni at 2.63 (2.56)", "1 Ni at 2.65 (2.63)", "2 Si at 2.65 (2.59)", "1 Ni at 2.66 (2.56)", "2 Ni at 2.73 (2.73)"], "largest move of a host atom, Å": 0.16, "distance from the site's middle, Å": 0.07, "swelling of the crystal at a fixed number of sites, Å³, from the stress": 6.4, "Bader charge, e": -1.13, "host atoms' median Bader charges, e": {"Si": 0.56}}, "search": {"starts": 1}}, {"defect": "Pt on the Ni site 4c (number 2)", "the added resistivity in the dilute limit, in µΩ·cm per at.%, as a mean over directions": {"r²SCAN": 3.22, "PBEsol": 3.22, "RPBE": 3.08, "LAK": 3.32}, "the methods' range, as % of their mean": 7, "that resistivity along each axis, in r²SCAN": {"a": 2.51, "b": 3.24, "c": 3.9}, "that resistivity from the small cell, in r²SCAN": {"relaxed": 3.17, "with the host's atoms left on their sites": 2.01, "relaxed, with spin–orbit coupling": 3.49}, "the relaxed defect, in r²SCAN": {"nearest atoms' distances from it, Å (and those of their sites in the perfect crystal)": ["1 Si at 2.39 (2.29)", "2 Si at 2.39 (2.31)", "1 Si at 2.41 (2.26)", "2 Ni at 2.61 (2.56)", "2 Ni at 2.66 (2.62)", "1 Ni at 2.67 (2.56)", "1 Ni at 2.68 (2.65)", "2 Ni at 2.73 (2.66)", "1 Si at 2.76 (2.72)"], "largest move of a host atom, Å": 0.15, "swelling of the crystal at a fixed number of sites, Å³, from the stress": 6.6, "Bader charge, e": -1.52, "host atoms' median Bader charges, e": {"Si": 0.56}}, "search": {"starts": 1}}], "where it sits": {"about": "Each place's energy over the lowest one's, in eV, with any host atom that it replaces returned to the crystal. Vibrations are left out, and this doesn't say how much dissolves. The energies depend on the host's chemical potentials, and are given at the two outer bounds, where one of its own point defects costs nothing. A compound that forms a second phase first can stop an eV or more short of either. A functional is left out if those defects lack it, or if in it they would form by themselves. A place that is lowest at both bounds is lowest at any composition, and otherwise these don't settle it.", "at the bound that is rich in Ni": {"on the Si site": {"r²SCAN": 0.18, "PBEsol": 0.17, "RPBE": 0.16}, "on the Ni site 4c (number 1)": {"r²SCAN": 0.0, "PBEsol": 0.0, "RPBE": 0.0}, "on the Ni site 4c (number 2)": {"r²SCAN": 0.07, "PBEsol": 0.07, "RPBE": 0.05}}, "at the bound that is rich in Si": {"on the Si site": {"r²SCAN": 3.53, "PBEsol": 3.44, "RPBE": 3.22}, "on the Ni site 4c (number 1)": {"r²SCAN": 0.0, "PBEsol": 0.0, "RPBE": 0.0}, "on the Ni site 4c (number 2)": {"r²SCAN": 0.07, "PBEsol": 0.07, "RPBE": 0.05}}, "halfway between those": {"on the Si site": {"r²SCAN": 1.85, "PBEsol": 1.81, "RPBE": 1.69}, "on the Ni site 4c (number 1)": {"r²SCAN": 0.0, "PBEsol": 0.0, "RPBE": 0.0}, "on the Ni site 4c (number 2)": {"r²SCAN": 0.07, "PBEsol": 0.07, "RPBE": 0.05}}}, "series": ["The resistivity of Pt in place of an atom in conductors for wiring", "The resistivity of foreign atoms on the Si site of Ni2Si", "The resistivity of foreign atoms on the Ni site 4c (number 1) of Ni2Si", "The resistivity of foreign atoms on the Ni site 4c (number 2) of Ni2Si"], "structures, in r²SCAN": {"crystal": {"primitive vectors, Å": [[0.0, -3.699, 0.0], [-4.9287, 0.0, 0.0], [0.0, 0.0, -7.0117]], "atoms, Å": ["Si -1.0332 -2.7742 -6.2098", "Si -3.8955 -0.9247 -0.8019", "Si -3.4975 -2.7742 -4.3077", "Si -1.4312 -0.9247 -2.7039", "Ni -0.2097 -2.7742 -1.4455", "Ni -4.719 -0.9247 -5.5661", "Ni -2.6741 -2.7742 -2.0603", "Ni -2.2546 -0.9247 -4.9514", "Ni -0.8422 -2.7742 -3.9257", "Ni -4.0865 -0.9247 -3.086", "Ni -3.3066 -2.7742 -6.5918", "Ni -1.6221 -0.9247 -0.4198"], "supercell, in primitive vectors": [[0, 0, 2], [2, 2, 1], [-2, 2, -1]]}, "Pt on the Si site": {"place in the crystal, Å": [-1.033, -2.774, -6.21], "nearest atoms, from there": ["Pt 0.134 0 0.005", "Ni -2.356 0 -0.391", "Ni -0.648 -1.942 -1.301", "Ni -0.648 1.942 -1.301", "Ni 0.045 0 2.447", "Ni 0.824 0 -2.392", "Ni 1.326 -2.062 0.672", "Ni 1.326 2.062 0.672", "Ni -1.214 -1.915 1.259", "Ni -1.214 1.915 1.259", "Ni 2.695 0 -0.39", "Si 2.232 0 1.82", "Si -2.371 0 1.903", "Si 2.014 -1.844 -1.576", "Si 2.014 1.844 -1.576", "Ni -1.655 0 -2.862", "Si -0.046 -3.73 -0.003", "Si -0.046 3.73 -0.003", "Si -2.896 -1.853 -1.596", "Si -2.896 1.853 -1.596", "Si -0.398 -1.848 -3.534", "Si -0.398 1.848 -3.534", "Si -0.436 -1.887 3.538", "Si -0.436 1.887 3.538", "Ni 1.834 -1.846 3.134", "Ni 1.834 1.846 3.134"]}, "Pt on the Ni site 4c (number 1)": {"place in the crystal, Å": [-0.21, -2.774, -1.446], "nearest atoms, from there": ["Pt 0.004 0 0.071", "Si 1.372 -1.896 0.648", "Si 1.372 1.896 0.648", "Si -0.965 0 2.32", "Ni -0.677 0 -2.493", "Ni -2.527 0 -0.632", "Si -1.281 -1.879 -1.278", "Si -1.281 1.879 -1.278", "Ni 2.523 0 -0.67", "Ni -1.521 -1.878 1.032", "Ni -1.521 1.878 1.032", "Ni 1.032 -1.862 -1.641", "Ni 1.032 1.862 -1.641", "Ni 1.955 0 1.873", "Si 1.606 0 -2.879", "Ni 0.421 -1.824 2.85", "Ni 0.421 1.824 2.85", "Ni -0.003 -3.676 0.019", "Ni -0.003 3.676 0.019", "Ni -3.189 0 1.86", "Ni 3.601 -1.857 1.025", "Ni 3.601 1.857 1.025", "Si -3.76 -1.862 0.643", "Si -3.76 1.862 0.643", "Si 3.732 -1.856 -1.269", "Si 3.732 1.856 -1.269", "Si -3.298 0 -2.872"]}, "Pt on the Ni site 4c (number 2)": {"place in the crystal, Å": [-0.842, -2.774, -3.926], "nearest atoms, from there": ["Pt 0.04 0 -0.011", "Si -0.598 -1.91 1.271", "Si -0.598 1.91 1.271", "Si -0.162 0 -2.393", "Si 2.423 0 -0.366", "Ni -1.437 -1.888 -1.046", "Ni -1.437 1.888 -1.046", "Ni -1.841 0 1.895", "Ni 0.645 0 2.588", "Ni 1.726 -1.875 0.845", "Ni 1.726 1.875 0.845", "Si -2.696 0 -0.394", "Ni 1.073 -1.891 -1.686", "Ni 1.073 1.891 -1.686", "Ni -2.455 0 -2.668", "Ni 3.105 0 1.898", "Ni 2.471 0 -2.672", "Ni 0.008 -3.708 0.001", "Ni 0.008 3.708 0.001", "Ni -3.242 -1.852 0.841", "Ni -3.242 1.852 0.841", "Ni -0.786 -1.863 -3.522", "Ni -0.786 1.863 -3.522", "Ni -0.804 -1.858 3.526", "Ni -0.804 1.858 3.526", "Si 1.891 -1.853 3.135", "Si 1.891 1.853 3.135"]}}, "run_times": ["r²SCAN relaxation of the perfect crystal in our DFT code (12 atoms): 24 s on 8 vCPUs (AMD EPYC).", "r²SCAN relaxations from several starts, without symmetry, in our DFT code, 3 runs (72 atoms): 659 to 1,034 s each on 16 vCPUs (Intel Xeon).", "r²SCAN search for lower electronic states in our DFT code, 3 runs (72 atoms): 992 to 2,201 s each on 16 vCPUs (AMD EPYC, AMD EPYC 9755, Intel Xeon).", "PBEsol stresses of the perfect crystal, for its volume, in our DFT code (12 atoms): 58 s on 8 vCPUs (AMD EPYC).", "PBEsol search for lower electronic states in our DFT code, in which at least one calculation stopped for want of memory: 546 s on 16 vCPUs (Intel Xeon 6975P-C).", "PBEsol search for lower electronic states in our DFT code (72 atoms): 20 s on one H100.", "RPBE stresses of the perfect crystal, for its volume, in our DFT code (12 atoms): 58 s on 8 vCPUs (AMD EPYC).", "RPBE search for lower electronic states in our DFT code (72 atoms): 662 s on 16 vCPUs (Intel Xeon).", "r²SCAN relaxation in our DFT code, 3 runs (192 atoms): 476 to 819 s each on 16 vCPUs (AMD EPYC 9755, Intel Xeon).", "r²SCAN residual resistivity in our DFT code, 9 runs (72 to 192 atoms): 350 to 884 s each on 16 vCPUs (AMD EPYC, AMD EPYC 9755, Intel Xeon, Intel Xeon 6975P-C).", "PBEsol residual resistivity in our DFT code, 3 runs (192 atoms): 295 to 765 s each on 16 vCPUs (AMD EPYC, AMD EPYC 9755, Intel Xeon 6975P-C).", "RPBE residual resistivity in our DFT code, 3 runs (192 atoms): 308 to 629 s each on 16 vCPUs (AMD EPYC, Intel Xeon 6975P-C).", "LAK stresses of the perfect crystal, for its volume, in our DFT code (12 atoms): 73 s on 8 vCPUs (AMD EPYC).", "LAK residual resistivity in our DFT code, 3 runs (192 atoms): 537 to 853 s each on 16 vCPUs (AMD EPYC 9755, Intel Xeon).", "r²SCAN+SOC residual resistivity in our DFT code, in which at least one calculation stopped for want of memory, 3 runs: 4 to 11 s each on 16 vCPUs (Intel Xeon, Intel Xeon 6975P-C).", "r²SCAN+SOC residual resistivity in our DFT code, 3 runs (72 atoms): 65 to 76 s each on one H100.", "r²SCAN single point on the perfect supercell in our DFT code, 2 runs (72 to 192 atoms): 26 to 31 s each on 16 vCPUs (AMD EPYC).", "PBEsol single point on the perfect supercell in our DFT code (192 atoms): 29 s on 16 vCPUs (AMD EPYC).", "RPBE single point on the perfect supercell in our DFT code (192 atoms): 29 s on 16 vCPUs (AMD EPYC).", "r²SCAN stresses of the perfect crystal, for its volume, in our DFT code (12 atoms): 62 s on 8 vCPUs (AMD EPYC).", "PBEsol search for lower electronic states in our DFT code, 2 runs (72 atoms): 556 to 1,085 s each on 16 vCPUs (AMD EPYC 9755, Intel Xeon).", "RPBE search for lower electronic states in our DFT code, in which at least one calculation stopped for want of memory, 2 runs: 560 to 712 s each on 16 vCPUs (Intel Xeon 6975P-C, Intel Xeon Platinum 8488C).", "RPBE search for lower electronic states in our DFT code, 2 runs (72 atoms): 22 to 27 s each on one H100."]}